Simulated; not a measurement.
{"formula": "Na2PuSnTe4", "space_group": "P2/m", "property": "relaxed structure and formation energy", "method": {"name": "r²SCAN+rVV10", "program": "dft", "known_error": "On compounds of Pa to Cm in our tests, with or without rVV10, it missed over 50 measured formation enthalpies by 0.07 to 0.08 eV per atom and 147 volumes by 2.2% on average."}, "notes": ["A learned potential took the relaxation's first steps, and DFT finished it. No distortion of lower symmetry was looked for, except any that an order of spins or orbitals brings, so the crystal may be unstable against one.", "The values with spin–orbit coupling rest on a further run, with no atom moved and the spins started along c. All the others leave it out. With Pa to Cm we haven't tested the coupling's effect on the formation energy against measurement, and it can differ much between functionals and between programs.", "The hull is built from a list of measured and predicted phases of these elements, in the same method. Most of those were relaxed by a learned potential and then loosely by DFT, which in a few left the potential's cell as it was.", "In our tests the cohesive energies of Th to Cm missed by up to 1 eV per atom.", "The density takes Pu's mass number as 244.", "The states at the Fermi level are averaged over about 0.1 eV.", "A label such as Na1 counts that element's sites, in the structure's order.", "The formation energy is relative to bcc Na, distorted δ-Pu (not its usual form, antiferromagnetic in r²SCAN+rVV10, unlike the real metal), grey Sn and trigonal Te.", "Our list of phases has no other structure of this formula, so none was compared.", "A partly filled 5f shell has several states in r²SCAN, and a calculation can end in one that is up to 0.1 eV per atom above the lowest, with another gap and another ranking of the magnetic orders. In our tests, r²SCAN's volumes for metals with moments on plutonium ran from 6% too small to 10% too large.", "The moments on plutonium are the spins alone, without the orbital moment, which opposes the spin and is usually as large or larger. The real moments on plutonium, and their order, may be quite different, and in many such metals they vanish. With five 5f electrons plutonium's real moment is about 1 μB at most, and with six it is zero, so a larger spin here doesn't mean a larger real moment.", "Plutonium has no stable isotope, so this crystal is radioactive.", "DFT can miss strong correlation in the 5f bands of plutonium, so the real states at the Fermi level may be quite different.", "r²SCAN+rVV10 can give a metal moments that are too large, or that the real one lacks, and can choose the wrong order."], "caution": "Some of these results are doubtful; see the notes after them.", "structure": {"cell": {"a": 7.797, "b": 4.404, "c": 7.789, "beta": 108.97}, "sites": [["Na", "1a", 0, 0, 0], ["Na", "1f", 0, 0.5, 0.5], ["Pu", "1e", 0.5, 0.5, 0], ["Sn", "1g", 0.5, 0, 0.5], ["Te", "2m", 0.2635, 0, 0.7493], ["Te", "2n", 0.2646, 0.5, 0.2579]], "relaxed_in": "r²SCAN+rVV10", "before_relaxation": {"source": "a calculated one from the Alexandria database", "space_group": "P2/m", "cell": {"a": 7.869, "b": 4.467, "c": 7.881, "beta": 109.07}, "sites": [["Na", "1a", 0, 0, 0], ["Na", "1f", 0, 0.5, 0.5], ["Pu", "1e", 0.5, 0.5, 0], ["Sn", "1g", 0.5, 0, 0.5], ["Te", "2m", 0.2692, 0, 0.7589], ["Te", "2n", 0.2676, 0.5, 0.2491]]}}, "values": {"formation_energy_eV_per_atom": -0.956, "energy_above_hull_meV_per_atom": 22, "cohesive_energy_eV_per_atom": 3.39, "band_gap_eV": 0.0, "states_at_fermi_level_per_eV_per_atom": 0.38, "unenhanced_sommerfeld_coefficient_mJ_per_K2_per_mol_of_atoms": 0.89, "density_g_per_cm3": 6.03, "volume_Å3_per_atom": 31.62, "magnetic_order": "ferrimagnetic", "kind_of_order_is_decided_in_this_method": false, "net_moment_μB_per_formula_unit": 0.1, "formation_energy_with_spin_orbit_eV_per_atom": -0.947, "band_gap_with_spin_orbit_eV": 0.0, "states_at_fermi_level_with_spin_orbit_per_eV_per_atom": 0.51, "dimensions_of_bonding": 3, "is_polar": false, "nearest_neighbours_Å": {"Sn–Te": 3.08, "Pu–Te": 3.12, "Na–Te": 3.2}, "neighbours": {"Na1": "6 Te (4 at 3.23 and 2 at 3.26 Å) [NaTe₆ octahedron, angles 86 to 94°]", "Na2": "6 Te (4 at 3.20 and 2 at 3.22 Å) [NaTe₆ octahedron, angles 87 to 93°]", "Pu": "6 Te (4 at 3.12 and 2 at 3.13 Å) [PuTe₆ octahedron]", "Sn": "6 Te (2 at 3.08 and 4 at 3.09 Å) [SnTe₆ octahedron]", "Te1": "1 Sn at 3.08 Å, 2 Pu at 3.12 Å and 3 Na (2 at 3.20 and 1 at 3.26 Å)", "Te2": "2 Sn at 3.09 Å, 1 Pu at 3.13 Å and 3 Na (1 at 3.22 and 2 at 3.23 Å)"}, "lowest_mixture_of_other_formulas": [{"formula": "NaPuTe2", "space_group": "R-3m", "share_of_atoms": 0.442, "formation_energy_eV_per_atom": -1.364, "structure_is_from": "Alexandria"}, {"formula": "Na4SnTe4", "space_group": "P2_12_12_1", "share_of_atoms": 0.26, "formation_energy_eV_per_atom": -0.844, "structure_is_from": "the Materials Project"}, {"formula": "NaSn4Te5", "space_group": "Immm", "share_of_atoms": 0.24, "formation_energy_eV_per_atom": -0.415, "structure_is_from": "Alexandria"}, {"formula": "PuTe3", "space_group": "Cmcm", "share_of_atoms": 0.058, "formation_energy_eV_per_atom": -0.963, "structure_is_from": "the Materials Project"}], "energy_above_that_mixture_meV_per_atom": 22}, "notes_on_the_results": {"notes": ["Another order lies about as low in the rougher runs, and the net moment is small, so the kind of order isn't decided.", "Through its 6 Te, Na1 shares edges with 6 Na, 4 Pu and 2 Sn, and corners with 6 Sn. Through its 6 Te, Na2 shares edges with 6 Na, 2 Pu and 4 Sn, and corners with 6 Pu. Through its 6 Te, Pu shares edges with 6 Na, 2 Pu and 4 Sn, and corners with 6 Na. Through its 6 Te, Sn shares edges with 6 Na, 4 Pu and 2 Sn, and corners with 6 Na.", "Its opposed Pu moments are equal, as in an antiferromagnet, and it counts as ferrimagnetic only because the cell that was calculated lacks the symmetry that relates their sites in the structure that is given.", "In its magnetic order, a distortion shifts atoms by up to 0.02 Å, which is averaged out in the structure that is given."]}, "run_times": {"relaxation_and_ground_state": ["The learned potential PET-OMat, first guess at the structure, which DFT may not use (8 atoms): 7 s on 4 vCPUs (Intel Xeon).", "r²SCAN+rVV10 single point (8 atoms, 36 k-points, spin-polarised): 5.2 min on 4 vCPUs (Intel Xeon).", "r²SCAN+rVV10 single point, 18 runs (spin-polarised): from 46 s (16 atoms, 105 k-points, light settings) to 17 min (8 atoms, 448 k-points) on 16 vCPUs, summing to 80 min.", "r²SCAN+rVV10 single point, 2 runs (16 atoms, 224 k-points, spin-polarised): 11 to 14 min each on 32 vCPUs (Intel Xeon).", "r²SCAN+rVV10 relaxation, 4 runs (spin-polarised): from 2.7 min (8 atoms, 144 k-points, 5 steps) to 15 min (16 atoms, 224 k-points, 5 steps) on 16 vCPUs (Intel Xeon), summing to 34 min.", "r²SCAN+rVV10 relaxation, 4 runs (spin-polarised): from 10 min (8 atoms, 336 k-points, 5 steps) to 24 min (16 atoms, 224 k-points, 6 steps) on 32 vCPUs (Intel Xeon), summing to 75 min.", "r²SCAN+rVV10 single point, with its SCF unconverged, 4 runs (spin-polarised): from 3.6 min (8 atoms, 180 k-points, light settings) to 9.9 min (16 atoms, 224 k-points) on 16 vCPUs (Intel Xeon), summing to 22 min.", "r²SCAN+rVV10 relaxation, with its SCF unconverged, 4 runs (spin-polarised): from 4.3 min (8 atoms, 336 k-points) to 9.2 min (16 atoms, 224 k-points) on 16 vCPUs (Intel Xeon), summing to 24 min.", "r²SCAN+rVV10 single point with band energies, with its SCF unconverged (16 atoms, 224 k-points, bands at 146 k-points, spin-polarised): 12 min on 16 vCPUs (Intel Xeon).", "r²SCAN+rVV10 single point with band energies (16 atoms, 224 k-points, bands at 146 k-points, spin-polarised): 21 min on 32 vCPUs (Intel Xeon).", "r²SCAN+rVV10 single point with density of states (16 atoms, 40 k-points, 320-point k-mesh for the density of states, spin-polarised): 7.8 min on 16 vCPUs (Intel Xeon).", "r²SCAN+rVV10+SOC single point with density of states (16 atoms, 40 k-points, 320-point k-mesh for the density of states): 65 min on 16 vCPUs (Intel Xeon).", "Together these used 130 vCPU-hours."]}}